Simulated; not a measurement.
{"formula": "NbON", "space_group": "P2_1/c", "property": "doping limits", "method": {"name": "r²SCAN supercells of the charged native defects, at one k-point, relaxed in VASP, given their energies by single points in our DFT code, corrected for their size, and set against HSE06's band edges", "program": "VASP 6.6.1 for the supercells' structures, with our DFT code for their energies, our DFT code for the band edges and the permittivity, and pydefect 0.10.1 for the correction", "known_error": "Where two crystals' limits differed by 0.75 eV or more, the one with the lower value had reached the higher measured carrier density in 26 of 26 p-type pairs, mostly against three oxides, and 36 of 47 n-type ones, and in wide gaps the limits can be too hopeful by 0.7 eV or more. Those tests had VASP's energies for the supercells, and not our DFT code's. The cells weren't relaxed again in our DFT code, which would usually change the energies only slightly."}, "notes": ["The limits are from vacancies of Nb, O and N; interstitial Nb, O and N; the antisites O on N, O on Nb, N on Nb, Nb on O, Nb on N and N on O. Net charges are in brackets, with any spin. With its electrons paired, each is taken at its usual charges, or, if it has none, at growing charges of both signs, up to one that is too great for it, and beyond 4 only as far as its ions' full charges lead. Unpaired electrons are tried where one of those states has a level for them. A listed state needn't be the defect's stable one anywhere in the gap, and at a high charge may include carriers that the host traps beside it. The supercell has 96 atoms, and its images lie 10.4 Å apart. There, at one mean-value k-point, away from Γ, VASP relaxed 128 defect structures with PBEsol, and then, with r²SCAN, each defect's best at each charge that it held. A relaxation stops, often at its first step in the second functional, once it is predicted to gain under 4 meV more in the first or 8 meV in the second, and that gain is counted. One that runs out of steps may have up to 50 meV left. The size correction (after Kumagai and Oba) uses a static permittivity of 22 to 40 by axis.", "A limit is the Fermi level at which the first of these native defects costs nothing, and says nothing of whether a dopant dissolves or is shallow.", "The remaining notes are on the crystal's structure and ground state.", "The gap in r²SCAN is typically 20 to 30% too narrow, by our tests."], "structure": {"cell": {"a": 4.982, "b": 5.04, "c": 5.197, "beta": 99.72}, "sites": [["Nb", "4e", 0.2074, 0.0483, 0.2804], ["O", "4e", 0.4394, 0.1782, 0.6503], ["N", "4e", 0.0547, 0.7451, 0.5253]], "relaxed_in": "r²SCAN", "starting_structure": "a measured one from the Crystallography Open Database"}, "values": {"host_band_gap_eV": 2.76, "p_type_limit_above_valence_band_eV": 2.44, "n_type_limit_below_conduction_band_eV": -0.47, "growth_for_these_limits": "the one that needs the least gas"}, "ground_state": {"method": "r²SCAN", "program": "our DFT code", "energy_above_hull_meV_per_atom": 0, "magnetic_order": "none"}, "notes_on_the_results": {"notes": ["Aligned by the mean electrostatic potential, HSE06's valence-band top lies 0.52 eV below r²SCAN's, and its conduction-band bottom 0.29 eV above r²SCAN's, whose gap is 1.95 eV with the supercell's settings. HSE06 can make a gap this wide too narrow, and both limits too hopeful. In our tests the limits were up to 0.7 eV too hopeful in main-group oxides and nitrides, and the gaps fell shortest in salts, while those of titanates and a tantalate were about right. The chemical potentials are bounded by the crystal's competing phases, calculated in our DFT code with r²SCAN at 0 K, and by N₂ and O₂ at 1000 K and 1 bar, with free energies from CODATA and the NIST-JANAF tables. Any lower form of its own formula is ignored.", "The formation energies and limits are from single points in our DFT code with r²SCAN, at the same k-point, on the structures that VASP relaxed in that functional. The elements' energies are our DFT code's too, as the chemical potentials are. The structures, the spins and the orbitals that decide which states count are VASP's. So are r²SCAN's own gap and band edges above.", "p-type limit: 2.44 eV, counted from the valence-band top into the gap. With the Fermi level there, O on N (+) costs nothing. This is with chemical potentials, counted from the elements at 0 K, of −1.87 eV for Nb, −3.30 eV for O and −0.79 eV for N, in equilibrium with solid Nb₅N₆ from the Materials Project and solid Nb₁₂O₂₉ from the Materials Project. By these energies the crystal can't form from N₂ and O₂ at 1000 K and 1 bar (−1.03 eV for N and −1.10 eV for O), so the growth that needs the least of those gases is taken, whether or not it is the best. For p-type doping it is usually the worst.", "In that growth, with the Fermi level at the valence-band top, the formation energies, in the order in which the donors would pin it, are −2.44 eV for O on N (+), −4.43 eV for the N vacancy (3+), −2.79 eV for the N vacancy (2+, spin 1/2), −2.74 eV for the O vacancy (2+), −1.19 eV for the N vacancy (+), −8.24 eV for Nb on N (7+, spin 1/2), −9.25 eV for Nb on N (8+), −4.19 eV for interstitial Nb (4+, spin 1/2), −6.26 eV for Nb on O (6+, spin 1/2), −4.94 eV for Nb on O (5+), −4.85 eV for Nb on N (5+, spin 1/2), −5.47 eV for Nb on N (6+, spin 1), −6.33 eV for Nb on O (7+), −3.18 eV for Nb on O (4+, spin 1/2), −1.96 eV for Nb on O (3+), −2.56 eV for Nb on N (4+), −0.56 eV for the O vacancy (+, spin 1/2), −1.23 eV for Nb on N (3+, spin 1/2), −0.32 eV for Nb on O (2+, spin 1/2), 0.21 eV for Nb on N (2+), 5.19 eV for N on Nb (5+, spin 1/2), 2.23 eV for interstitial N (2+, spin 1/2), 5.66 eV for N on Nb (4+), 1.68 eV for Nb on O (+), 6.73 eV for O on Nb (4+, spin 1/2), 6.55 eV for N on Nb (3+, spin 1/2), 7.93 eV for O on Nb (3+), 7.63 eV for N on Nb (2+), 9.73 eV for O on Nb (2+, spin 1/2), 10.28 eV for N on Nb (+, spin 1/2) and 11.06 eV for O on Nb (+). The energy of interstitial N (+) isn't given, since its structure may not be the lowest. The energy of interstitial N (3+) isn't given, since its structure may not be the lowest. The energy of interstitial Nb (5+) isn't given, since its structure may not be the lowest. O on N (+) has 4 Nb at 2.09 to 2.23 Å, 1 O at 2.50 Å and 1 N at 2.50 Å, where N had 4 Nb at 2.04 to 2.20 Å, 1 O at 2.51 Å and 1 N at 2.53 Å.", "n-type limit: −0.47 eV, counted from the conduction-band bottom into the gap, and so inside the band. Only with the Fermi level there would N on O (−) cost nothing. In a gap this wide, the error in that edge leaves it open whether n-type doping is hindered. This is in the same growth.", "In that growth, with the Fermi level at the conduction-band bottom, the formation energies, in the order in which the acceptors would pin it, are 0.47 eV for N on O (−), 3.70 eV for the Nb vacancy (5−), 4.79 eV for the Nb vacancy (4−, spin 1/2), 7.70 eV for O on Nb (5−), 7.27 eV for N on Nb (4−), 8.22 eV for O on Nb (4−, spin 1/2), 7.37 eV for N on Nb (3−, spin 1/2), 8.47 eV for O on Nb (3−), 7.62 eV for N on Nb (2−), 4.46 eV for interstitial O (−, spin 1/2), 4.81 eV for Nb on O (−), 9.78 eV for O on Nb (2−, spin 1/2), 9.05 eV for N on Nb (−, spin 1/2) and 11.43 eV for O on Nb (−, spin 1). The energy of interstitial N (−) isn't given, since its structure may not be the lowest. The energy of interstitial N (3−) isn't given, since its structure may not be the lowest. The energy of interstitial O (2−) isn't given, since its structure may not be the lowest. Where a defect costs more at a greater charge, by these energies it never takes that charge with the Fermi level in the gap. N on O (−) has 3 Nb at 1.93 to 2.14 Å, where O had 3 Nb at 1.99 to 2.17 Å.", "The N vacancy (3−), the N vacancy (−), the N vacancy (2−), interstitial N (2−), O on Nb (7−), O on Nb (6−), N on Nb (6−), N on Nb (5−), Nb on O (3−), Nb on O (2−), Nb on N (2−) and Nb on N (−) are left out, since each doesn't hold that charge here, and gives electrons to the conduction band or to distant atoms. Whether a defect holds a charge was tested only in PBEsol or r²SCAN, so a state that is left out might be held with the Fermi level between r²SCAN's band edge and HSE06's. The n-type limit lies beyond r²SCAN's own band edge, so such a state could pin the Fermi level sooner. A hole or an electron in a wide orbital that is made of a band's own states is taken to move with that band's edge from r²SCAN to HSE06. The formation energies above include that change, which is 0.29 eV for N on Nb (+, spin 1/2) and 0.57 eV for Nb on O (−)."]}, "run_times": {"this_property": ["Our DFT code, r²SCAN single point, 53 runs: from 10 s (12 atoms, 80 k-points) to 3.1 min (97 atoms, 1 k-point, spin-polarised, charged cell) on 4 vCPUs (Intel Xeon), summing to 65 min.", "Our DFT code, HSE06 single point with band energies (12 atoms, 80 k-points, bands at 5 k-points): 65 s on 16 vCPUs (AMD EPYC).", "Our DFT code, r²SCAN single point with band energies (12 atoms, 160 k-points, bands at 4 k-points): 11 s on 4 vCPUs (AMD EPYC).", "Our DFT code, r²SCAN DFPT Γ-point phonons, permittivity and Born charges with their ground state (12 atoms, 120 k-points, further k-points of its own for the field's response): 26 s on 16 vCPUs (AMD EPYC).", "pydefect, finite-size charge corrections, 182 runs: 2 to 5 s each on 4 vCPUs, summing to 7.2 min.", "Its runs, timed or not, include those on the perfect crystal, and any on an element, but not those behind its hull of competing phases."]}}